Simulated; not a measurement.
{"formula": "Cs2Li2TiSe4", "space_group": "C222", "property": "spin–orbit splittings at the band edges", "method": {"name": "r²SCAN with spin–orbit coupling", "program": "dft", "known_error": "In our tests on 11 semiconductors with no atom heavier than tellurium, r²SCAN's split-off energies were typically 5% under the measured ones (in Carrier and Wei, arXiv:cond-mat/0403409), while its gaps are usually too narrow, and its spin splittings have had only one test against measurement (Sakano et al., arXiv:1205.3005)."}, "notes": ["The bands, and so the gap, were made self-consistent with spin–orbit coupling, with no atom moved.", "Coordinates of k are in the reciprocal axes of the conventional cell.", "The remaining notes are on the crystal's structure and ground state.", "The gap in r²SCAN+rVV10 is typically 20 to 30% too narrow, by our tests."], "values": {"r²SCAN_gap_without_the_coupling_eV": 2.19, "r²SCAN_gap_with_the_coupling_eV": 2.18, "valence_top_at": "zone-boundary point k = (0, 0, 0.5)", "conduction_bottom_at": "Γ", "valence_spin_splitting_meV": 0, "valence_spin_splitting_coefficient_α_eV_Å": 0.06, "conduction_spin_splitting_meV": 0, "conduction_spin_splitting_coefficient_α_eV_Å": "under 0.05"}, "structure": {"cell": {"a": 6.212, "b": 13.933, "c": 6.195}, "sites": [["Cs", "4k", 0.25, 0.25, 0.2701], ["Li", "2a", 0, 0, 0], ["Li", "2c", 0.5, 0, 0.5], ["Ti", "2b", 0, 0.5, 0], ["Se", "8l", 0.2263, 0.4042, 0.7754]], "relaxed_in": "r²SCAN+rVV10", "starting_structure": "a calculated one, made by putting other elements into a structure from the Materials Project or the Crystallography Open Database and relaxing it with the learned potential PET-OMat"}, "ground_state": {"method": "r²SCAN+rVV10", "program": "dft", "energy_above_hull_meV_per_atom": 0, "magnetic_order": "none"}, "notes_on_the_results": {"notes": ["Without the coupling, neither edge is a threefold level that lies clear of the other bands, so no split-off energy is given.", "Spins at the valence edge: the band's two branches lie within 1 meV of each other. Near the zone-boundary point k = (0, 0, 0.5) they part by 2αk, with a linear coefficient α of 0.06 eV Å along [0 0 1] and under 0.05 across it. The spins point towards the point or away from it, in a radial pattern. Their component along any one axis makes up at most 70% of their squared length, with each direction of k weighted by its splitting squared. Rashba's pattern makes up 0% of the spins' squared length, with the same weights.", "Spins at the conduction edge: the band's two branches lie within 1 meV of each other. Near Γ they have no splitting that is linear in k, or one with a coefficient under 0.05 eV Å. The fit gives about 0.016, which is too small to be resolved here."]}, "run_times": {"this_property": ["r²SCAN single point, 2 runs (9 atoms): 11 s (144 k-points) and 13 s (36 k-points) on 4 vCPUs.", "r²SCAN single point with band energies, 3 runs (9 atoms, 36 k-points): from 6 s (bands at 7 k-points) to 30 s (bands at 64 k-points) on 4 vCPUs, summing to 55 s.", "r²SCAN+SOC single point with band energies (9 atoms, 36 k-points, with a search for the band edges over many further k-points): 18 s on 16 vCPUs (AMD EPYC).", "Together these used 10 vCPU-minutes."]}}